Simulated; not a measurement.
{"property": "capture of carriers at a defect's level", "host": "diamond", "formula": "C", "space_group": "Fd-3m", "defect": "Zr on a site of C", "symbol": "Zr_C", "level": "(0/-1)", "series": ["Capture at the levels of Zr_C in diamond", "Capture at the (0/-1) level of Zr_C in diamond, alone and with a neighbouring defect", "Capture at the (0/-1) level of defects on a site of C in diamond", "Capture at the (0/-1) level of Zr on a group-IV site, in several hosts"], "method": "Every value is calculated by DFT, and not measured, in our plane-wave PAW DFT code. Each is under its method's name: the screened hybrid HSE06; DD-r²SCAN, which is r²SCAN with a share of 1/ε∞ = 0.173 of unscreened exact exchange; the middle-range hybrid HISS; or plain r²SCAN, whose gap is too narrow. The cell has 216 sites, on r²SCAN's lattice, with a shifted 2×2×2 k-mesh and smooth cutoffs centred on 390 eV (HSE06, DD-r²SCAN, HISS and r²SCAN). Each charge's start came from a search of many sites, shapes and spins in r²SCAN and HSE06. HSE06 relaxed those starts. To find two states that a downhill path joins, one charge's structure is then given the other charge and relaxed. Each method relaxed both states at those spins, and followed each along the line through the minima, with closed shells kept unpolarised. Lower electronic states were searched for at both minima's structures, and not at the other points. The points take a looser SCF tolerance than the default, which moved a test's energy by under 0.2 meV. Where the carrier leaves its orbital on the defect, the difference of the two curves is extended as a straight line. Levels have Kumagai and Oba's correction (Phys. Rev. B 89, 195205), and count from that method's own band edges. Cross-sections follow Alkauskas, Yan and Van de Walle (Phys. Rev. B 90, 075202), on each method's anharmonic curves. All take HSE06's electron–phonon coupling with the bands within 26 meV of the edge, uncorrected for the cell's charge, and a point charge's Sommerfeld factor at HSE06's harmonic mean mass. That analysis is by our own code. There is no spin–orbit coupling, dispersion term, vibrational entropy or narrowing of the gap by vibrations.", "lab_check": {"result": "This kind missed most of the marks that were set before it was compared with measurements. Only its levels passed. The figures are HSE06's, mostly for Si, Ge and GaN, and no gate oxide or silicon nitride was checked.", "levels": "Passed in HSE06 and DD-r²SCAN, and missed in the other two. 55 of 57 were found, and missed by 0.13 eV on average (10% of the gap), and by up to 0.67. DD-r²SCAN's missed by 0.13, HISS's by 0.18 and r²SCAN's by 0.28. Differences within a host missed by 0.14 eV, which is 90% of their mean size, though those over 0.2 eV had the right sign in 93% of pairs. The only three in oxides (Ga₂O₃ and ZnO) were all about 0.4 eV too shallow (34 to 71% of their depth). HSE06's gaps of GaN and AlN are 8% too narrow, and the other hybrids' 5 to 16% too wide. Oxides' gaps may be further off.", "relaxation_energies": "Missed. 20 were too large by 0.17 eV on average (53% of the measured mean), as an offset and not a factor, and the other hybrids' were larger still. In GaN about 0.07 eV of that comes from how the measured ones are defined. Changes within a host were good to 28%, and those over 0.1 eV had the right sign in 96% of pairs. Ten phonon energies were 37% too low, largely as they leave out the ions beyond the cell.", "light": "Missed. All 16 energies were too low, by 0.45 eV on average (17%; DD-r²SCAN's missed by 12% and HISS's by 11%) and by up to 1.3 in ZnO, though changes over 0.2 eV within a host all had the right sign. Ten widths in GaN were within 11% on average, but their order was unreliable.", "cross_sections": "Missed badly. 30 of 44 got a value. The 16 that release under three times their relaxation energy were off by a median factor of 10, and by up to 10⁵. The other 14 were off by a median factor of about 6,000, and by up to 10¹⁰ or more, nearly all too low, as were all 7 at attractive centres.", "barriers": "Missed. The cross-sections' own had a value for only 11, which missed by 0.02 eV on average, or as much as their size. Of the 16 classical barriers on the curves, 8 were under 0.1 eV, and the rest were 0.12 to 2.3 eV. So a high barrier or a small cross-section here doesn't show that the real capture is slow."}, "known_error": "A random sample, of 69 levels of 25 defects, was repeated in HSE06 in a cell about twice as large, at one k-point. In gaps over 2 eV the levels moved by 0.3% of the gap on average, the relaxation energies by 1.5% of their mean and the barriers by 5% of theirs. In narrower gaps those were 1.3%, 7% and 27%, the last mostly in a few cases. Cross-sections typically moved under twofold, but at worst by over 10⁵ (in Ge). By the later, fuller set of those repeats, about one in nine distances between the minima, and one in seven Huang–Rhys factors, moved by 10% or more. Searching 26 crossings in all coordinates changed their barriers by about 20% of their mean, and lowered 5 by over 0.1 eV. In a small cell, VASP's HSE06 repeated 172 sums of the two relaxation energies to 0.3% of their mean in the wider gaps, and to 0.5% in the narrower. In one more it ended in another electronic state, and was 55% higher. A barrier that rests on an extended curve is rough. Searching 47 defects again, with three times the random moves, found a state that was over 0.1 eV lower at 5 of their 154 stable charges (3%), all in oxides.", "definitions": "Q is the mass-weighted distance along the straight line from the higher charge's minimum (x = 0) to the lower's (x = 1). A charge's relaxation energy is its energy at the other's structure above its own minimum. Its phonon energy is from the cell's curvature along Q about that minimum, and its Huang–Rhys factor counts the phonons in its relaxation. A barrier on the curves is the least classical energy at which the two states meet, with the carrier at its band's edge. Tunnelling or a crossing off the line can make a real activation energy far lower, and a repulsive centre's field adds to it. Marcus's is (released − λ)²/4λ, for the mean relaxation energy λ, where the two are within twofold. A capture is inverted if it releases more than the final charge's relaxation energy. Light's energies are vertical ones, between the level and that band's edge. They're given where they lie in the gap and both charges keep the carrier on the defect, and don't show that it glows. A width is at half height, for a Gaussian. It takes one vibration along the line for all those in the cell, and so is narrower than they would give wherever soft and stiff ones both take part. A cross-section is for direct capture by many phonons alone, into one final structure, and is the coefficient over √(3kT/m), with the density-of-states mass. It leaves out capture through excited or hydrogen-like states, other vibrations, Auger capture and light, so a real one can be far larger. The carrier is taken to be in its band, though many oxides trap holes by themselves. A host's atom between the sites, with an empty site beside it, has sometimes just swung aside by about 1 Å, with its bonds whole. A small v is a vacancy.", "band_gap_eV": {"HSE06": 5.29, "DD-r²SCAN": 5.59, "HISS": 6.02, "r²SCAN": 4.36}, "level_above_valence_band_eV": {"HSE06": 4.86, "DD-r²SCAN": 4.97, "HISS": 5.34, "r²SCAN": 4.23}, "distance_between_the_minima_u½Å": {"HSE06": 4.53, "DD-r²SCAN": 4.43, "HISS": 4.43, "r²SCAN": 4.41}, "longest_move_of_an_atom_Å": {"HSE06": 0.44, "DD-r²SCAN": 0.43, "HISS": 0.43, "r²SCAN": 0.43}, "states": [{"charge": 0, "net_spin_μB": 0, "structure_in_HSE06": "One Zr lies 0.46 Å from a 4-fold site of C, with 12 C at 1.88 to 2.66 Å. Only an atom's twelve nearest neighbours are counted, and others may be as near as the last.", "relaxation_energy_eV": {"HSE06": 0.15, "DD-r²SCAN": 0.12, "HISS": 0.13, "r²SCAN": 0.09}, "phonon_energy_meV": {"HSE06": 28, "DD-r²SCAN": 27, "HISS": 27, "r²SCAN": 26}, "Huang_Rhys_factor": {"HSE06": 5.5, "DD-r²SCAN": 4.4, "HISS": 4.9, "r²SCAN": 3.6}}, {"charge": -1, "net_spin_μB": 1, "structure_in_HSE06": "One Zr lies on a 4-fold site of C, with 12 C at 1.93 to 2.60 Å. Only an atom's twelve nearest neighbours are counted, and others may be as near as the last.", "relaxation_is_a_rough_one_from_an_extended_curve_in": "r²SCAN", "relaxation_energy_eV": {"HSE06": 0.62, "DD-r²SCAN": 0.63, "HISS": 0.69, "r²SCAN": 0.52}, "phonon_energy_meV": {"HSE06": 23, "DD-r²SCAN": 23, "HISS": 23, "r²SCAN": 23}, "Huang_Rhys_factor": {"HSE06": 28.0, "DD-r²SCAN": 27.0, "HISS": 30.0, "r²SCAN": 23.0}}], "electron_capture": {"reaction": "Zr_C(0) + e⁻ → Zr_C(-1)", "centre": "neutral", "energy_released_eV": {"HSE06": 0.44, "DD-r²SCAN": 0.61, "HISS": 0.68, "r²SCAN": 0.13}, "barrier_on_the_curves_eV": {"HSE06": 0.03, "DD-r²SCAN": 0.0, "HISS": 0.0}, "absorbed_light_that_frees_the_carrier_eV": {"HSE06": 0.59, "DD-r²SCAN": 0.73, "HISS": 0.81, "r²SCAN": 0.22}, "direct_multiphonon_cross_section_at_300_K_cm²": {"HSE06": 1.6e-15, "DD-r²SCAN": 6.5e-15, "HISS": 5.9e-15, "r²SCAN": 5.7e-17}, "its_range_among_the_hybrids_in_decades": 0.6, "in_HSE06": {"coupling_eV_per_u½Å": 0.012, "coupling_taken_at": "Zr_C(-1)", "Sommerfeld_factor_at_300_K": 1.0, "coefficient_at_300_K_cm³_per_s": 2.7e-08, "cross_section_cm²": {"150 K": 1.3e-15, "450 K": 1.5e-15}, "its_activation_energy_near_300_K_eV": 0.0}}, "hole_capture": {"reaction": "Zr_C(-1) + h⁺ → Zr_C(0)", "centre": "attractive", "energy_released_eV": {"HSE06": 4.86, "DD-r²SCAN": 4.97, "HISS": 5.34, "r²SCAN": 4.23}, "barrier_rests_on_an_extended_curve_in": "HSE06 and DD-r²SCAN", "barrier_on_the_curves_eV": {"HSE06": "over 2.5", "DD-r²SCAN": "over 2.5", "HISS": "over 2.5", "r²SCAN": "over 2.5"}, "emitted_light_eV": {"HSE06": 4.7, "DD-r²SCAN": 4.86, "HISS": 5.21, "r²SCAN": 4.13}, "doubts_on_the_cross_section": "In HSE06 the capture releases over three times its relaxation energy, where one vibration gives far too little, and other routes usually take over. An attractive centre often captures much faster through its hydrogen-like states.", "direct_multiphonon_cross_section_at_300_K_cm²": {"HSE06": "under 1e-24", "DD-r²SCAN": "under 1e-24", "HISS": "under 1e-24", "r²SCAN": "under 1e-24"}, "in_HSE06": {"coupling_eV_per_u½Å": 0.063, "coupling_taken_at": "Zr_C(0)", "Sommerfeld_factor_at_300_K": 16.0}}, "agreement_between_methods": {"the_level_lies": {"in the gap's upper half": "HSE06, DD-r²SCAN, HISS and r²SCAN"}, "the_lower_barrier_on_the_curves_is": {"the electron's": "HSE06, DD-r²SCAN, HISS and r²SCAN"}, "the_electron's_capture_is": {"not inverted": "HSE06, DD-r²SCAN, HISS and r²SCAN"}, "the_hole's_capture_is": {"inverted": "HSE06, DD-r²SCAN, HISS and r²SCAN"}, "range_of_λ_among_the_hybrids_as_percent_of_its_mean": 10}, "atoms_in_HSE06": {"orbital_that_takes_the_carrier": "By Löwdin's projections at x = 0.5 and one k-point, which can make like atoms differ, it has 71% on Zr1 (mostly d), and 3% on the half of the atoms that is furthest from the defect.", "bonds_and_near_distances_that_change_most_Å_from_0_to_-1": ["C9–Zr1 2.567 → 2.967", "C7–Zr1 2.567 → 2.953", "C8–Zr1 2.567 → 2.953", "C6–Zr1 2.247 → 2.599", "C5–Zr1 2.247 → 2.599", "C10–Zr1 2.913 → 2.577"], "columns": "atom | place at x = 0, in Å from the defect's middle | move to x = 1, in Å | moments at x = 0 and 1, in μB", "nearest_atoms": ["Zr1 | 0.00 0.00 0.00 | 0.26 -0.26 0.26 | 0.00 0.51", "C1 | 1.47 0.83 -0.83 | -0.10 0.02 -0.04 | 0.00 0.03", "C2 | -0.83 -1.47 -0.83 | -0.02 0.10 -0.04 | 0.00 0.03", "C3 | -0.83 0.83 1.47 | -0.02 0.02 -0.09 | 0.00 0.03", "C4 | 1.22 -1.22 1.22 | 0.14 -0.14 0.16 | 0.00 0.03", "C5 | -1.57 -0.34 -1.57 | -0.01 0.05 -0.02 | 0.00 0.02", "C6 | 0.34 1.57 -1.57 | -0.05 0.01 -0.01 | 0.00 0.02", "C7 | -0.61 2.42 -0.61 | -0.02 0.00 -0.03 | 0.00 0.01", "C8 | -2.42 0.61 -0.61 | 0.00 0.02 -0.03 | 0.00 0.01", "C9 | -0.61 0.61 -2.42 | -0.03 0.03 -0.01 | 0.00 0.00", "C10 | 2.05 -2.05 0.26 | 0.03 -0.03 0.02 | 0.00 0.01"]}, "curves_in_HSE06": {"columns": "x | Q in u½Å | the cell's energy in eV above its own minimum, of Zr_C(0) | of Zr_C(-1). Brackets mark a point that the curve leaves out, as one charge's electrons are changing their state there or before it, and a dash one that wasn't obtained.", "points": ["-0.83 | -3.74 | 2.619 | –", "-0.64 | -2.89 | 1.416 | –", "-0.45 | -2.01 | 0.603 | –", "-0.40 | -1.79 | 0.461 | (1.201)", "0.00 | 0.00 | 0.000 | 0.624", "0.25 | 1.13 | 0.073 | 0.384", "0.50 | 2.26 | 0.156 | 0.206", "0.75 | 3.39 | 0.157 | 0.064", "1.00 | 4.53 | 0.153 | 0.000", "1.39 | 6.29 | 0.472 | 0.246", "1.59 | 7.19 | 0.930 | 0.632", "1.83 | 8.30 | 1.857 | 1.436", "2.07 | 9.36 | (3.199) | 2.633"]}, "host_crystal": {"primitive_cell_Å": ["0.0000 1.7799 -1.7799", "-1.7799 -1.7799 0.0000", "0.0000 1.7799 1.7799"], "supercell_matrix": [[-3, 0, 3], [-3, 0, -3], [-3, -6, -3]], "nearest_image_Å": 10.7, "means_over_directions_in_r²SCAN": {"optical_permittivity": 5.78, "static_permittivity": 5.78}, "masses_of_one_band_and_valley_in_HSE06": {"electron": {"density_of_states": 0.48, "harmonic_mean": 0.37}, "hole": {"density_of_states": 0.61, "harmonic_mean": 0.33}}}, "run_times": ["HSE06 relaxation and search for lower electronic states in our DFT code, 3 runs (216 atoms): 20 to 55 s each on one H100.", "HSE06 in our DFT code: both charges' relaxations, the points of both curves, and the searches for lower electronic states (216 atoms): 181 s on one H100.", "HSE06 relaxation of the perfect supercell, and band edges in the primitive cell, in our DFT code (216 atoms): 9 s on one H200.", "HSE06 electron–phonon couplings with the band edges in our DFT code (216 atoms): 133 s on one H100.", "DD-r²SCAN in our DFT code: both charges' relaxations, the points of both curves, and the searches for lower electronic states (216 atoms): 227 s on one H100.", "DD-r²SCAN relaxation of the perfect supercell, and band edges in the primitive cell, in our DFT code (216 atoms): 15 s on one H200.", "HISS in our DFT code: both charges' relaxations, the points of both curves, and the searches for lower electronic states (216 atoms): 253 s on one H100.", "HISS relaxation of the perfect supercell, and band edges in the primitive cell, in our DFT code (216 atoms): 27 s on one H200.", "r²SCAN in our DFT code: both charges' relaxations, the points of both curves, and the searches for lower electronic states (216 atoms): 1,190 s on 32 vCPUs (AMD EPYC 9755).", "r²SCAN relaxation of the perfect supercell, and band edges in the primitive cell, in our DFT code (216 atoms): 27 s on 32 vCPUs (Intel Xeon)."]}